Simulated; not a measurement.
{"formula": "NaTiO2", "space_group": "C2/m", "property": "relaxed structure and formation energy", "method": {"name": "r²SCAN+U (U = 1.4 eV on Ti)", "program": "dft", "known_error": "On oxides and halides with a U in our tests, it missed measured formation enthalpies by 0.03 eV per atom and volumes by 1% on average. Its competing phases and elements may have used one too. Put on one zero, their energies agreed within 0.13 meV per atom in nine of ten, but about one magnetic run in fifty ended in another state."}, "notes": ["A learned potential took the relaxation's first steps, and DFT finished it. No distortion of lower symmetry was looked for, except any that an order of spins or orbitals brings, so the crystal may be unstable against one.", "The hull is built from a list of measured and predicted phases of these elements, in the same method. Most of those were relaxed by a learned potential and then loosely by DFT, which in a few left the potential's cell as it was.", "The energies of the metals with a U, and of O₂, F₂ and Cl₂, each have a shift that is fitted to measured formation enthalpies.", "The formation energy is relative to bcc Na, Ti's fitted energy and O₂'s fitted energy.", "Its gap is called direct or indirect in the zone of the magnetic cell, which is 4 times as large as the crystal's primitive cell and folds its bands.", "In our tests on six oxides and oxyhalides of Ti or V with one d electron, the gap in r²SCAN with a U was 0.1 to 0.7 eV too narrow in three, but about 0.8 too wide in the three whose measured gaps are only 0.1 to 0.2 eV.", "r²SCAN+U can choose the wrong magnetic order, or give one to a crystal that really has none.", "A U can give moments to a compound with one d electron that really has none, as it does the metal SrVO₃, and VO₂, whose ions really pair.", "With a U, an order of the d orbitals can distort a crystal far more than it really does."], "caution": "Some of these results are doubtful; see the notes after them.", "structure": {"cell": {"a": 5.327, "b": 3.124, "c": 5.58, "beta": 107.94}, "sites": [["Na", "2a", 0, 0, 0], ["Ti", "2d", 0, 0.5, 0.5], ["O", "4i", 0.2399, 0, 0.7001]], "relaxed_in": "r²SCAN+U (U = 1.4 eV on Ti)", "before_relaxation": {"source": "a calculated one from the Materials Project", "space_group": "R-3m", "cell": {"a": 3.013, "c": 16.197}, "sites": [["Na", "3a", 0, 0, 0], ["Ti", "3b", 0, 0, 0.5], ["O", "6c", 0, 0, 0.2362]]}}, "values": {"formation_energy_eV_per_atom": -2.73, "energy_above_hull_meV_per_atom": 0, "band_gap_eV": 1.44, "gap_is_direct": false, "least_direct_gap_eV": 1.54, "density_g_per_cm3": 3.87, "volume_Å3_per_atom": 11.04, "magnetic_order": "antiferromagnetic", "kind_of_order_is_decided_in_this_method": true, "net_moment_μB_per_formula_unit": 0.0, "dimensions_of_bonding": 3, "is_polar": false, "nearest_neighbours_Å": {"Ti–O": 2.03, "Na–O": 2.39}, "neighbours": {"Na": "6 O (4 at 2.39 and 2 at 2.40 Å) [NaO₆ octahedron, angles 80 to 100°]", "Ti": "6 O (2 at 2.03 and 4 at 2.11 Å) [TiO₆ octahedron, angles 83 to 97°]", "O": "3 Ti (1 at 2.03 and 2 at 2.11 Å) and 3 Na (2 at 2.39 and 1 at 2.40 Å)"}, "shortest_distances_of_other_pairs_Å": {"Na–Na": 3.09, "Ti–Ti": 3.09, "Na–Ti": 3.2}, "lowest_mixture_of_other_formulas": [{"formula": "Na6Ti7O14", "space_group": "R-3", "share_of_atoms": 0.964, "formation_energy_eV_per_atom": -2.805, "structure_is_by_analogy": true}, {"formula": "Na", "share_of_atoms": 0.036}], "energy_above_that_mixture_meV_per_atom": -25}, "notes_on_the_results": {"notes": ["The crystal's structure is within 0.1 Å of space group R-3m.", "The crystal's relaxation began in space group R-3m with 4 atoms in the primitive cell, and didn't keep that symmetry.", "Another structure of this formula, one from the Materials Project in space group P-1, is level with the crystal, and has nearly the same volume.", "Occupations of the d shells' natural orbitals, out of 1 for each spin, with U = 1.4 eV on Ti: Ti, majority 0.96, 0.25, 0.21, 0.13, 0.11 and minority 0.22, 0.20, 0.11, 0.10, 0.08.", "The electrons with a U may settle in several states, and this is the lowest that a search found in this cell. The orbitals with a U have less symmetry than the starting structure, and the atoms were free to follow."]}, "run_times": {"relaxation_and_ground_state": ["r²SCAN+U single point, 20 runs: from 4 s (4 atoms, 256 k-points, spin-polarised) to 19 s (16 atoms, 60 k-points, spin-polarised, light settings) on 4 vCPUs (AMD EPYC), summing to 3.0 min.", "r²SCAN+U single point, 5 runs (spin-polarised): from 6 s (16 atoms, 60 k-points, light settings) to 24 s (16 atoms, 240 k-points) on 16 vCPUs (AMD EPYC), summing to 60 s.", "r²SCAN+U search for the lowest filling of the orbitals, 3 runs (spin-polarised, light settings): from 17 s (16 atoms, 15 k-points) to 36 s (4 atoms, 60 k-points) on 4 vCPUs (AMD EPYC), summing to 75 s.", "r²SCAN+U single point, 2 runs (4 atoms, 256 k-points, spin-polarised): 5 to 8 s each on 4 vCPUs (AMD EPYC).", "r²SCAN+U relaxation, 2 runs (4 atoms, spin-polarised): 24 s (400 k-points, 6 steps) and 27 s (500 k-points, 11 steps) on 4 vCPUs (AMD EPYC).", "r²SCAN+U relaxation, 5 runs (spin-polarised): from 10 s (4 atoms, 864 k-points, 2 steps) to 28 s (16 atoms, 60 k-points, 12 steps) on 16 vCPUs (AMD EPYC), summing to 81 s.", "r²SCAN+U single point with band energies, 2 runs (16 atoms, 240 k-points, spin-polarised): 15 s (bands at 31 k-points) and 19 s (bands at 112 k-points) on 16 vCPUs (AMD EPYC).", "Together these used 68 vCPU-minutes."]}}